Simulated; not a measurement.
{"formula": "NaYSn2Cl8", "space_group": "P2/m", "property": "spin–orbit splittings at the band edges", "method": {"name": "r²SCAN with spin–orbit coupling", "program": "dft", "known_error": "In our tests on 11 semiconductors with no atom heavier than tellurium, r²SCAN's split-off energies were typically 5% under the measured ones (in Carrier and Wei, arXiv:cond-mat/0403409), while its gaps are usually too narrow, and its spin splittings have had only one test against measurement (Sakano et al., arXiv:1205.3005)."}, "notes": ["The bands, and so the gap, were made self-consistent with spin–orbit coupling, with no atom moved.", "The crystal has an inversion, which with time reversal keeps every level twofold, so no band's spins are split.", "Coordinates of k are in the reciprocal axes of the conventional cell.", "The remaining notes are on the crystal's structure and ground state.", "The gap of a halide in r²SCAN+rVV10 is typically 25 to 35% too narrow, by our tests."], "values": {"r²SCAN_gap_without_the_coupling_eV": 3.38, "r²SCAN_gap_with_the_coupling_eV": 3.3, "valence_top_at": "zone-boundary point k = (0.5, 0, 0)", "conduction_bottom_at": "zone-boundary point k = (0.5, 0, 0)", "valence_spin_splitting_meV": 0, "valence_spin_splitting_coefficient_α_eV_Å": 0, "conduction_spin_splitting_meV": 0, "conduction_spin_splitting_coefficient_α_eV_Å": 0}, "structure": {"cell": {"a": 6.317, "b": 8.195, "c": 6.629, "beta": 91.07}, "sites": [["Na", "1a", 0, 0, 0], ["Y", "1b", 0, 0.5, 0], ["Sn", "2l", 0.5, 0.2451, 0.5], ["Cl", "2m", 0.2627, 0, 0.6515], ["Cl", "2n", 0.2212, 0.5, 0.6692], ["Cl", "4o", 0.2402, 0.2599, 0.1446]], "relaxed_in": "r²SCAN+rVV10", "starting_structure": "a calculated one from the Alexandria database"}, "ground_state": {"method": "r²SCAN+rVV10", "program": "dft", "energy_above_hull_meV_per_atom": 47, "magnetic_order": "none"}, "notes_on_the_results": {"notes": ["Without the coupling, neither edge is a threefold level that lies clear of the other bands, so no split-off energy is given."]}, "run_times": {"this_property": ["r²SCAN single point, 2 runs (12 atoms): 8 s (36 k-points) and 23 s (108 k-points) on 4 vCPUs (Intel Xeon).", "r²SCAN single point with band energies (12 atoms, 36 k-points, bands at 90 k-points): 6 s on 16 vCPUs (AMD EPYC).", "r²SCAN single point with band energies, 2 runs (12 atoms, 36 k-points): 14 s (bands at 10 k-points) and 20 s (bands at 32 k-points) on 4 vCPUs (Intel Xeon).", "r²SCAN+SOC single point with band energies (12 atoms, 36 k-points, with a search for the band edges over many further k-points): 9 s on 16 vCPUs (AMD EPYC).", "Together these used 8.3 vCPU-minutes."]}}